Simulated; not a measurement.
{"formula": "MgZnSe2", "space_group": "Cm", "property": "point defect", "of": {"defect": "Li on Mg's site", "site": ["Mg", "2a", 0, 0, 0]}, "method": {"name": "r²SCAN+rVV10 supercell at one k-point, searched from several starting structures in PBEsol, corrected for its size, and set against HSE06's band edges", "program": "VASP 6.6.1, with our DFT code for the band edges and the permittivity, and pydefect 0.10.1 for the correction", "known_error": "Twenty-four acceptors' levels were 0.26 eV from measured ones on average, and mostly too deep, and localised holes were up to 0.8 eV too deep; formation energies were 0.5 eV off for Schottky and Frenkel pairs, nearly all in halides, and a like calculation of neutral oxygen vacancies was 0.8 eV off."}, "notes": ["The remaining notes are on the crystal's structure and ground state.", "The gap in r²SCAN+rVV10 is typically 20 to 30% too narrow, by our tests."], "caution": "Some of these results are doubtful; see the notes after them.", "values": {"host_band_gap_eV": 3.0, "stable_charges": [0, -1], "further_charges_may_be_stable": true, "transition_levels": [{"charges": "0/-1", "above_valence_band_eV": 0.66, "below_conduction_band_eV": 2.33}], "formation_energy_with_fermi_level_at_valence_band_top_eV": {"0": 0.93, "-1": 1.59}, "formation_energy_with_fermi_level_in_mid_gap_eV": 0.09, "growth_for_these_energies": {"favours_the_defect": "most", "chemical_potentials_from_elements_at_0_K_eV": {"Li": -2.1, "Mg": -2.88}, "in_equilibrium_with": ["the phases into which the crystal would decompose, in its place", "solid ZnSe from the Materials Project", "solid Li₂Se from the Materials Project", "solid MgSe₂ from the Materials Project"]}, "unpaired_electrons": {"0": 1, "-1": 0}}, "structure": {"cell": {"a": 13.558, "b": 4.078, "c": 7.106, "beta": 99.82}, "sites": [["Mg", "2a", 0, 0, 0], ["Mg", "2a", 0.2461, 0, 0.7402], ["Zn", "2a", 0.4944, 0, 0.492], ["Zn", "2a", 0.7483, 0, 0.2495], ["Se", "2a", 0.1913, 0, 0.0683], ["Se", "2a", 0.4371, 0, 0.8005], ["Se", "2a", 0.6781, 0, 0.5452], ["Se", "2a", 0.932, 0, 0.3161]], "relaxed_in": "r²SCAN+rVV10", "starting_structure": "a calculated one from the Alexandria database"}, "ground_state": {"method": "r²SCAN+rVV10", "program": "our DFT code", "energy_above_hull_meV_per_atom": 26, "magnetic_order": "none"}, "notes_on_the_results": {"notes": ["Charges from +1 to −1 were calculated, in a supercell of 48 atoms whose images lie 10.8 Å apart. There, at one mean-value k-point, away from Γ, VASP relaxed eight defect structures with PBEsol, and then, with r²SCAN+rVV10, the best at each charge that the defect held. A relaxation stops, often at its first step in the second functional, once it is predicted to gain under 4 meV more in the first or 8 meV in the second, and that gain is counted. One that runs out of steps may have up to 50 meV left. The size correction (after Kumagai and Oba) uses a static permittivity of 7.8 to 8.1 by axis. Of two sites it is on the one that is lowest at a charge of −1, by 0.01 eV in PBEsol. Its other charges were started only there, and on another site its levels may differ.", "Aligned by the mean electrostatic potential, HSE06's valence-band top lies 0.34 eV below r²SCAN+rVV10's, and its conduction-band bottom 0.16 eV above r²SCAN+rVV10's, whose gap is 2.49 eV with the supercell's settings. Unless it is said below, a deep level stays put while those edges move, so its depth changes by that edge's shift.", "At the level (0/−1) the hole is localised on a single Se (one with 1 Li, 1 Mg and 2 Zn neighbours), though it is at the point of spreading. Its energy is taken from the orbital that it empties, in the distorted cell with that orbital filled, since r²SCAN would spread it out, and moves with the valence-band top from r²SCAN to HSE06. In our tests holes that spread this far over their neighbours came out 0.2 to 0.3 eV too deep in a cell of the usual size. It isn't known whether the defect can turn positive, since no starting structure put a second hole into the first one's distortion.", "At a charge of −1, it has 4 Se at 2.48 to 2.51 Å, where Mg had 4 Se at 2.55 Å. At a charge of 0 the defect has the localised hole. 46% of its orbital is on one Se, with 15% in all on two more Se nearby. The first Se's 2 bonds to Zn, of 2.43 Å, lengthen by 0.05 Å, its bond to Li, of 2.49 Å, lengthens by 0.37 Å, and its bond to Mg, of 2.53 Å, lengthens by 0.08 Å. The Se moves 0.26 Å relative to those neighbours.", "These energies put the crystal 26 meV per atom above its competing phases of other formulas, which is within the functional's error, so it is taken as level with them, which narrows the chemical potentials' range or fixes them.", "The following capture's numbers are only for information, and aren't settled, since the carrier is loosely trapped, and in GaN such a one's emission came out 0.8 eV too low. At a charge of 0 the defect can capture an electron from the conduction-band bottom, which frees 2.33 eV. The atoms then move, by 2.8 amu^½ Å in mass-weighted distance, and give 0.39 eV to phonons, so the emission peaks at 1.94 eV. Of that relaxation, 0.12 eV is the correction for the cell's size, mostly for the ions' polarisation beyond it. The motion and its forces are only those within the cell. By the forces that set off that motion, the phonons' mean energy is 28 meV, and so the Huang–Rhys factor is 14. That makes the band 0.25 eV wide at half its height in the cold, and 0.35 eV at 300 K. The two states' parabolas cross 2.4 eV up, which is the classical barrier to capture without light. Any error in HSE06's gap passes into these energies.", "These further numbers aren't settled. A state at a charge of +1 isn't counted, since this method can't put a further, loosely held hole on the same footing as the trapped first one. If it is counted, then by r²SCAN+rVV10's own states, at +1 and −1, without the trapped one, (+1/−1) lies 0.04 eV above the valence-band top.", "With the Fermi level less than 1.41 eV below the conduction-band bottom its energy is below zero, so it would form until it had pushed the Fermi level back.", "Only the nearest neighbours are listed, so longer bonds may be left out. HSE06 often makes so wide a gap too narrow, by a few tenths of an eV or, in the widest, by over 2 eV, so levels may lie further from one edge or both than is given, and one just inside the true gap may be missed. The edges' error also passes into the formation energies of charged states, and of those with a shallow or localised carrier.", "Another form of this crystal is 2 meV per atom lower, so this one may be unstable to a distortion that this supercell can't hold."]}, "run_times": {"this_property": ["Our DFT code, r²SCAN single point, 2 runs (8 atoms): 10 s (60 k-points) and 20 s (225 k-points) on 4 vCPUs (AMD EPYC).", "Our DFT code, r²SCAN single point with band energies, 3 runs (8 atoms): from 9 s (60 k-points, bands at 5 k-points) to 26 s (96 k-points, bands at 4 k-points) on 4 vCPUs, summing to 60 s.", "Our DFT code, HSE06 single point (8 atoms, 64 k-points): 33 s on 16 vCPUs (AMD EPYC).", "Our DFT code, r²SCAN DFPT Γ-point phonons, permittivity and Born charges with their ground state (8 atoms, 80 k-points, further k-points of its own for the field's response): 43 s on 16 vCPUs (AMD EPYC).", "pydefect, finite-size charge corrections, 14 runs: 2 to 3 s each on 4 vCPUs, summing to 31 s.", "Its runs, timed or not, include those on the perfect crystal, and any on an element, but not those behind its hull of competing phases."]}}